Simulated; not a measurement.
{"formula": "SrCu2In4", "space_group": "Pnma", "property": "relaxed structure and formation energy", "method": {"name": "r²SCAN", "program": "dft", "known_error": "On alloys and other crystals with few anions or none in our tests, it missed measured formation enthalpies by 0.05 eV per atom and volumes by 1.5% on average. Its competing phases and elements may have used any of our builds. Put on one zero, their energies agreed within 0.13 meV per atom in nine of ten, but about one magnetic run in fifty ended in another state."}, "notes": ["A learned potential took the relaxation's first steps, and DFT finished it. No distortion of lower symmetry was looked for, except any that an order of spins or orbitals brings, so the crystal may be unstable against one.", "The hull is built from a list of measured and predicted phases of these elements, in the same method. Most of those were relaxed by a learned potential and then loosely by DFT, which in a few left the potential's cell as it was.", "In our tests the cohesive energies of 22 transition metals missed by 0.4 eV per atom on average, and a compound carries its elements' errors in proportion.", "The states at the Fermi level are averaged over about 0.1 eV.", "A label such as Cu1 counts that element's sites, in the structure's order.", "The formation energy is relative to fcc Sr (ferromagnetic in r²SCAN, unlike the real metal; the moments lower that metal by about 8 meV per Sr atom), fcc Cu and tetragonal In.", "Our list of phases has no other structure of this formula, so none was compared."], "structure": {"cell": {"a": 18.382, "b": 4.571, "c": 7.337}, "sites": [["Sr", "4c", 0.1365, 0.25, 0.0219], ["Cu", "4c", 0.2219, 0.25, 0.5357], ["Cu", "4c", 0.4606, 0.25, 0.7604], ["In", "4c", 0.075, 0.25, 0.5027], ["In", "4c", 0.3038, 0.25, 0.2308], ["In", "4c", 0.3147, 0.25, 0.8314], ["In", "4c", 0.4668, 0.25, 0.3217]], "relaxed_in": "r²SCAN", "before_relaxation": {"source": "a calculated one from the Alexandria database", "space_group": "Pnma", "cell": {"a": 18.64, "b": 4.632, "c": 7.383}, "sites": [["Sr", "4c", 0.1384, 0.25, 0.0206], ["Cu", "4c", 0.2206, 0.25, 0.5317], ["Cu", "4c", 0.46, 0.25, 0.7471], ["In", "4c", 0.0722, 0.25, 0.5047], ["In", "4c", 0.305, 0.25, 0.2278], ["In", "4c", 0.3152, 0.25, 0.8274], ["In", "4c", 0.4671, 0.25, 0.3307]]}}, "values": {"formation_energy_eV_per_atom": -0.251, "energy_above_hull_meV_per_atom": 58, "cohesive_energy_eV_per_atom": 2.99, "band_gap_eV": 0.0, "states_at_fermi_level_per_eV_per_atom": 0.31, "unenhanced_sommerfeld_coefficient_mJ_per_K2_per_mol_of_atoms": 0.73, "density_g_per_cm3": 7.26, "volume_Å3_per_atom": 22.02, "magnetic_order": "none", "dimensions_of_bonding": 3, "is_polar": false, "nearest_neighbours_Å": {"Cu–In": 2.7, "Sr–In": 3.31}, "neighbours": {"Sr": "11 In at 3.31 to 3.97 Å and 6 Cu at 3.39 to 3.90 Å", "Cu1": "7 In at 2.70 to 2.81 Å and 2 Sr at 3.47 Å", "Cu2": "7 In at 2.71 to 3.22 Å and 2 Sr at 3.39 Å", "In1": "4 Cu (1 at 2.71, 1 at 2.73 and 2 at 2.97 Å), 9 In at 3.10 to 3.60 Å and 2 Sr at 3.70 and 3.97 Å", "In2": "3 Cu (1 at 2.70 and 2 at 2.74 Å), 4 In (1 at 2.94, 1 at 3.07 and 2 at 3.24 Å) and 3 Sr (2 at 3.32 and 1 at 3.44 Å)", "In3": "4 Cu (1 at 2.73, 1 at 2.76 and 2 at 2.81 Å), 5 In (1 at 2.94, 2 at 3.24 and 2 at 3.30 Å) and 3 Sr (2 at 3.34 and 1 at 3.56 Å)", "In4": "3 Cu (2 at 2.71 and 1 at 3.22 Å, the nearest two 115° apart), 4 In (1 at 3.07, 1 at 3.10 and 2 at 3.36 Å) and 3 Sr (2 at 3.31 and 1 at 3.32 Å)"}, "lowest_mixture_of_other_formulas": [{"formula": "SrCu7In6", "space_group": "Cmcm", "share_of_atoms": 0.4, "formation_energy_eV_per_atom": -0.191, "structure_is_from": "the Materials Project"}, {"formula": "SrIn2", "space_group": "P6_3/mmc", "share_of_atoms": 0.343, "formation_energy_eV_per_atom": -0.621, "structure_is_from": "the Materials Project"}, {"formula": "CuIn2", "space_group": "Fm-3m", "share_of_atoms": 0.257, "formation_energy_eV_per_atom": -0.078, "structure_is_by_analogy": true}], "energy_above_that_mixture_meV_per_atom": 58}, "notes_on_the_results": {"notes": ["No moments survive from a start with parallel spins."]}, "run_times": {"relaxation_and_ground_state": ["The learned potential PET-MAD, first guess at the structure, which DFT may not use (28 atoms): 11 s on 4 vCPUs (AMD EPYC).", "r²SCAN single point, 2 runs (28 atoms): 46 s (48 k-points, light settings) and 57 s (16 k-points, spin-polarised) on 4 vCPUs (Intel Xeon).", "r²SCAN single point, 2 runs (28 atoms): 14 s (140 k-points) and 23 s (48 k-points, spin-polarised, light settings) on 16 vCPUs.", "r²SCAN relaxation (28 atoms, 80 k-points, 7 steps): 75 s on 16 vCPUs (Intel Xeon).", "r²SCAN single point with band energies (28 atoms, 84 k-points, bands at 108 k-points): 63 s on 16 vCPUs (Intel Xeon).", "Together these used 54 vCPU-minutes."]}}